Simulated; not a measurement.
{"material": "amorphous SiO₂/largely crystalline HfO₂ with an oxide layer of 75% Cs and 25% Mg", "family": "dipole layers between amorphous silica and largely crystalline hafnia", "design": {"dopant": "Cs", "codopant": "Mg", "share": 25}, "added_cations_1e14_per_cm2": {"Cs": 5.44, "Mg": 1.81}, "method": "Learned potentials made this structure. NEP89 quenched the two films, and PET-MAD relaxed them, and then, with every mass set to 25 u, melted the middle of the stack at 5000 K, held it at 3200 K for 4.5 ps, cooled it to 1400 K in 9 ps and then to 100 K, and relaxed it. r²SCAN at 500 eV (PAW, Γ point, dipole correction) then relaxed it for up to 12 steps, towards 0.12 eV/Å. Atoms tagged 0 stayed where the potentials put them, and those tagged 2 moved as one body. The undoped stacks' and crystalline oxides' values were calculated beforehand in the DFT code, with the same PAW files. A threshold shift is the vacuum step of a blank, which is the same stack with a layer of HfO₂, less this stack's.", "check_against_measurements": "This method missed its check: for six elements, differences between mean shifts were 0.32 V off, where 0.25 was allowed and predicting no change gives 0.44. That supports a large change's direction, and not its size. The other quantities are unchecked. No measured shift was compared for Cs.", "limits": "There is no silicon channel, gate metal or fixed charge, and the layer was put at the interface by hand. The potentials have no explicit long-range electrostatics. PET-MAD's energies favour large dipoles more than r²SCAN's do, so it probably exaggerates differences between layers. The slab's free faces can set its gap. The melt's height is fixed by an assumed volume for each oxide, which the added thickness mostly repeats.", "note": "This is one small glass. Its step scatters from glass to glass by 0.6 to 1.2 V, depending on the layer, so only the mean of many is a prediction. A state's shares are as the DFT code divides it among the atoms, and another division would give other shares.", "zero_of_the_shifts": "The blank only adds HfO₂ to HfO₂, which should shift nothing, yet its vacuum step lies 0.26 ± 0.05 V from that of the stack with no layer, for an unknown cause. So the zero of these shifts is unsure by about that much, and those from the blank were mostly more negative than the measured ones.", "threshold_shift_of_all_cells_V": {"mean": -1.752, "standard_error": 0.116, "cells": 122, "mean_from_the_stack_with_no_layer": -1.481}, "r2SCAN": {"vacuum_step_hafnia_less_silica_eV": 1.002, "slab_gap_eV": 2.976, "highest_filled_state_shares": {"O": 0.95, "Si": 0.0, "Hf": 0.05, "Cs": 0.01, "Mg": 0.0}, "lowest_empty_state_shares": {"O": 0.64, "Si": 0.29, "Hf": 0.0, "Cs": 0.01, "Mg": 0.06}, "threshold_shift_V": -2.43, "largest_force_left_eV_per_angstrom": 0.04, "dopants": {"Cs": {"effective_coordination_number": 5.84, "oxygen_bond_angstrom": 3.155, "share_of_its_oxygens_on_Si": 0.54, "share_of_its_oxygens_on_Hf": 0.5}, "Mg": {"effective_coordination_number": 4.3, "oxygen_bond_angstrom": 2.044, "share_of_its_oxygens_on_Si": 0.6, "share_of_its_oxygens_on_Hf": 0.4}}, "Si_O_Si_bridges": 46, "oxygens_on_one_Si": 5, "O_O_bonds": 0}, "structure_from_the_learned_potentials": {"cell_angstrom": [10.5, 10.5, 30.0], "elements": "O Si Si Si O O O Si O O O Si Si O Si O Si Si Si O Si O O Si O O O Si Si O O O O O Si O O Si O O Si O O O O Si O O Si O O O O Si O Si O O O Si Si O O Si O O O O O O O O O O O O O O O Hf O O O Hf O O O Hf O O Hf O Hf O O O O Hf O O O Hf O O Hf O O Hf Hf Hf O O O Hf O Hf O O O O O Hf Hf Hf Hf O O O Hf Hf O O Hf O O O Hf Hf Hf O Hf O O O Cs O O Cs Cs Mg Cs O Cs O Cs O Mg", "tags": "0011110000011011100100011010011000111010011111001101010011111000110111101221211111121212122121112112222112212112212122121212211112221222112122211111111111111", "positions_angstrom": [[3.377, 3.662, 5.929], [4.443, 4.417, 6.912], [7.016, 6.579, 9.26], [3.365, 0.544, 13.772], [9.61, 4.918, 13.984], [9.834, 6.135, 11.522], [4.053, 10.207, 8.377], [3.452, 9.07, 7.374], [10.32, 10.194, 5.742], [0.429, 7.787, 7.025], [9.6, 4.135, 7.24], [4.195, 8.359, 13.848], [4.977, 9.975, 9.773], [0.727, 4.237, 5.285], [7.642, 2.602, 11.359], [5.053, 8.071, 15.138], [10.266, 7.682, 11.197], [1.226, 7.245, 8.374], [0.24, 4.218, 8.359], [4.598, 7.254, 12.68], [5.361, 7.169, 6.857], [0.87, 9.965, 8.197], [9.397, 2.346, 5.251], [8.147, 9.128, 9.896], [0.81, 8.199, 12.294], [4.699, 8.564, 6.47], [7.231, 2.454, 9.841], [9.644, 3.925, 5.653], [10.428, 0.563, 8.872], [8.959, 8.716, 11.288], [9.067, 10.316, 9.298], [4.219, 6.012, 6.79], [7.773, 5.666, 7.884], [6.551, 6.678, 5.865], [1.264, 9.093, 13.584], [4.694, 0.823, 10.617], [9.901, 3.629, 9.616], [0.819, 9.331, 6.697], [6.406, 2.099, 12.302], [2.749, 7.837, 8.212], [1.814, 3.294, 6.131], [6.479, 7.051, 10.825], [1.948, 0.029, 13.101], [3.215, 0.727, 15.332], [4.556, 3.463, 10.995], [4.885, 7.254, 11.075], [6.019, 4.172, 6.52], [0.948, 5.666, 8.47], [4.874, 2.013, 11.676], [2.589, 8.189, 14.11], [9.992, 1.498, 7.619], [8.263, 7.674, 9.163], [1.41, 1.772, 5.721], [4.763, 4.572, 9.838], [2.364, 9.515, 6.246], [7.235, 5.285, 6.375], [3.849, 1.88, 12.921], [0.162, 9.32, 14.67], [0.555, 7.768, 9.772], [10.299, 2.556, 10.889], [9.579, 4.781, 12.435], [4.112, 3.984, 8.437], [5.928, 7.349, 8.385], [10.37, 1.303, 6.037], [6.336, 4.971, 9.564], [0.315, 3.649, 11.958], [1.483, 3.366, 7.729], [6.62, 9.742, 9.826], [0.627, 1.421, 10.075], [9.05, 1.766, 11.576], [4.098, 5.952, 10.421], [8.346, 4.826, 5.258], [10.007, 10.445, 17.966], [3.352, 5.367, 22.931], [10.351, 0.116, 22.928], [8.564, 4.101, 21.13], [6.851, 7.894, 22.741], [7.368, 1.576, 20.14], [7.581, 9.546, 19.802], [3.169, 8.41, 20.667], [4.828, 3.943, 20.838], [8.546, 7.006, 21.095], [4.926, 2.007, 18.755], [10.352, 3.893, 24.317], [5.053, 9.184, 20.529], [8.6, 2.599, 24.688], [6.836, 7.337, 18.679], [1.602, 1.23, 23.211], [4.82, 1.217, 21.129], [5.101, 7.852, 24.696], [3.352, 3.892, 24.314], [4.868, 3.0, 16.194], [5.104, 1.229, 23.211], [10.356, 2.372, 19.385], [1.846, 6.731, 21.175], [3.383, 4.255, 18.735], [3.35, 2.64, 22.727], [8.586, 9.098, 18.131], [5.277, 5.986, 16.857], [1.606, 5.039, 24.748], [3.352, 0.114, 22.925], [8.602, 6.485, 23.228], [1.601, 2.599, 24.681], [1.768, 1.297, 21.088], [3.408, 2.431, 20.269], [8.602, 10.296, 24.745], [10.353, 5.369, 22.935], [5.868, 0.383, 19.596], [10.351, 9.149, 24.323], [0.861, 0.643, 19.369], [1.355, 9.148, 20.107], [5.102, 2.598, 24.683], [10.344, 2.644, 22.73], [6.68, 7.804, 20.57], [5.102, 5.038, 24.746], [10.438, 7.266, 20.41], [10.343, 7.896, 22.742], [8.599, 7.853, 24.703], [3.41, 7.167, 19.206], [6.85, 2.642, 22.728], [7.572, 8.598, 16.496], [8.601, 1.232, 23.213], [6.848, 3.4, 20.536], [5.104, 6.481, 23.224], [6.853, 3.891, 24.316], [5.24, 9.881, 17.765], [5.048, 6.608, 21.141], [2.473, 1.22, 18.475], [5.76, 7.978, 17.081], [3.352, 9.147, 24.32], [6.854, 5.367, 22.933], [1.603, 10.294, 24.742], [10.479, 3.736, 20.739], [5.101, 10.294, 24.742], [1.599, 7.853, 24.695], [8.604, 5.04, 24.749], [5.095, 4.171, 17.687], [3.417, 5.4, 20.376], [6.852, 9.147, 24.322], [6.806, 4.125, 18.691], [1.602, 6.482, 23.225], [6.853, 0.114, 22.928], [3.35, 7.892, 22.739], [0.048, 5.453, 19.745], [1.862, 8.36, 16.99], [4.477, 9.885, 13.339], [4.343, 8.661, 10.493], [0.35, 1.608, 15.657], [8.973, 5.248, 17.297], [7.874, 3.858, 8.808], [7.761, 9.738, 13.883], [2.042, 3.974, 20.89], [6.394, 4.958, 14.266], [9.872, 7.74, 18.576], [2.472, 4.914, 13.702], [8.161, 4.118, 11.812], [4.13, 1.26, 17.028]]}, "structure_after_r2SCAN": {"cell_angstrom": [10.5, 10.5, 30.0], "elements": "O Si Si Si O O O Si O O O Si Si O Si O Si Si Si O Si O O Si O O O Si Si O O O O O Si O O Si O O Si O O O O Si O O Si O O O O Si O Si O O O Si Si O O Si O O O O O O O O O O O O O O O Hf O O O Hf O O O Hf O O Hf O Hf O O O O Hf O O O Hf O O Hf O O Hf Hf Hf O O O Hf O Hf O O O O O Hf Hf Hf Hf O O O Hf Hf O O Hf O O O Hf Hf Hf O Hf O O O Cs O O Cs Cs Mg Cs O Cs O Cs O Mg", "tags": "0011110000011011100100011010011000111010011111001101010011111000110111101221211111121212122121112112222112212112212122121212211112221222112122211111111111111", "positions_angstrom": [[3.377, 3.662, 5.929], [4.443, 4.417, 6.912], [7.006, 6.58, 9.271], [3.362, 0.535, 13.751], [9.677, 4.921, 13.995], [9.865, 6.136, 11.517], [4.053, 10.207, 8.377], [3.452, 9.07, 7.374], [10.32, 10.194, 5.742], [0.429, 7.787, 7.025], [9.6, 4.135, 7.24], [4.167, 8.336, 13.866], [4.985, 9.972, 9.776], [0.727, 4.237, 5.285], [7.685, 2.62, 11.38], [5.002, 8.022, 15.162], [10.28, 7.681, 11.196], [1.226, 7.245, 8.374], [0.24, 4.218, 8.359], [4.596, 7.254, 12.684], [5.361, 7.169, 6.857], [0.87, 9.965, 8.197], [9.397, 2.346, 5.251], [8.154, 9.116, 9.894], [0.833, 8.247, 12.244], [4.699, 8.564, 6.47], [7.273, 2.464, 9.862], [9.644, 3.925, 5.653], [10.428, 0.563, 8.872], [8.958, 8.698, 11.276], [9.07, 10.305, 9.287], [4.219, 6.012, 6.79], [7.773, 5.666, 7.884], [6.551, 6.678, 5.865], [1.259, 9.106, 13.56], [4.735, 0.822, 10.613], [9.912, 3.624, 9.612], [0.819, 9.331, 6.697], [6.438, 2.107, 12.304], [2.749, 7.837, 8.212], [1.814, 3.294, 6.131], [6.471, 7.048, 10.825], [1.952, 0.034, 13.068], [3.184, 0.767, 15.301], [4.592, 3.45, 10.98], [4.874, 7.247, 11.089], [6.019, 4.172, 6.52], [0.948, 5.666, 8.47], [4.909, 2.013, 11.678], [2.561, 8.196, 14.103], [9.992, 1.498, 7.619], [8.257, 7.663, 9.154], [1.41, 1.772, 5.721], [4.769, 4.572, 9.844], [2.364, 9.515, 6.246], [7.235, 5.285, 6.375], [3.871, 1.861, 12.901], [0.127, 9.328, 14.614], [0.541, 7.769, 9.752], [10.332, 2.561, 10.9], [9.668, 4.784, 12.448], [4.112, 3.984, 8.437], [5.928, 7.349, 8.385], [10.37, 1.303, 6.037], [6.344, 4.969, 9.562], [0.377, 3.655, 11.944], [1.483, 3.366, 7.729], [6.627, 9.731, 9.8], [0.639, 1.425, 10.061], [9.086, 1.769, 11.586], [4.105, 5.956, 10.397], [8.346, 4.826, 5.258], [9.964, 10.436, 17.969], [3.381, 5.426, 22.892], [10.38, 0.176, 22.888], [8.619, 4.12, 21.066], [6.88, 7.954, 22.701], [7.391, 1.617, 20.086], [7.596, 9.586, 19.773], [3.199, 8.474, 20.64], [4.852, 4.023, 20.702], [8.572, 7.056, 21.058], [4.897, 2.037, 18.698], [10.381, 3.952, 24.277], [5.082, 9.256, 20.526], [8.629, 2.659, 24.649], [6.886, 7.376, 18.668], [1.63, 1.289, 23.171], [4.859, 1.301, 21.088], [5.13, 7.911, 24.657], [3.381, 3.951, 24.274], [4.846, 3.022, 16.129], [5.132, 1.288, 23.171], [10.414, 2.448, 19.296], [1.908, 6.797, 21.113], [3.364, 4.34, 18.614], [3.379, 2.7, 22.688], [8.559, 9.056, 18.104], [5.311, 5.948, 16.873], [1.634, 5.099, 24.708], [3.38, 0.173, 22.885], [8.631, 6.544, 23.188], [1.63, 2.658, 24.642], [1.775, 1.371, 21.03], [3.426, 2.49, 20.26], [8.631, 10.355, 24.705], [10.381, 5.428, 22.896], [5.887, 0.422, 19.565], [10.38, 9.208, 24.284], [0.863, 0.673, 19.326], [1.368, 9.197, 20.079], [5.131, 2.658, 24.643], [10.373, 2.704, 22.69], [6.705, 7.869, 20.57], [5.131, 5.098, 24.707], [10.466, 7.309, 20.384], [10.372, 7.955, 22.702], [8.628, 7.912, 24.663], [3.472, 7.282, 19.122], [6.879, 2.702, 22.689], [7.536, 8.568, 16.451], [8.63, 1.292, 23.174], [6.894, 3.434, 20.523], [5.133, 6.54, 23.185], [6.882, 3.951, 24.276], [5.254, 9.898, 17.745], [5.06, 6.684, 21.086], [2.446, 1.159, 18.365], [5.74, 7.952, 17.114], [3.381, 9.207, 24.28], [6.883, 5.427, 22.893], [1.632, 10.354, 24.702], [10.539, 3.751, 20.716], [5.13, 10.354, 24.703], [1.628, 7.912, 24.655], [8.632, 5.1, 24.709], [5.14, 4.11, 17.693], [3.444, 5.481, 20.267], [6.881, 9.206, 24.283], [6.88, 4.097, 18.644], [1.631, 6.541, 23.185], [6.882, 0.174, 22.888], [3.378, 7.952, 22.7], [0.1, 5.492, 19.755], [1.845, 8.441, 16.988], [4.469, 9.863, 13.354], [4.353, 8.658, 10.487], [0.226, 1.545, 15.7], [9.094, 5.174, 17.355], [7.894, 3.861, 8.827], [7.742, 9.738, 13.892], [2.102, 4.04, 20.833], [6.538, 5.136, 14.308], [9.886, 7.741, 18.543], [2.683, 4.507, 14.678], [8.228, 4.123, 11.828], [4.112, 1.238, 17.007]]}, "run_times": ["melt and quench of 2 cells with the learned potential PET-MAD, 64 runs (157 atoms): 2,923 to 5,324 s each on 4 vCPUs (AMD EPYC, Intel Xeon).", "r²SCAN relaxation, 126 runs (157 atoms): 111 to 1,093 s each on 16 vCPUs (AMD EPYC, Intel Xeon).", "HSE06 single point, 4 runs (157 atoms): 379 to 848 s each on 16 vCPUs (AMD EPYC, Intel Xeon)."]}